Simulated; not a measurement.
{"formula": "FeCoRh2", "space_group": "I-4m2", "property": "relaxed structure and formation energy", "method": {"name": "r²SCAN", "program": "dft", "known_error": "On magnetic metals in our tests, it missed measured formation enthalpies by 0.08 eV per atom and volumes by 2% on average. Its competing phases and elements may have used any of our builds. Put on one zero, their energies agreed within 0.13 meV per atom in nine of ten, but about one magnetic run in fifty ended in another state."}, "notes": ["A learned potential took the relaxation's first steps, and DFT finished it. No distortion of lower symmetry was looked for, except any that an order of spins or orbitals brings, so the crystal may be unstable against one.", "The hull is built from a list of measured and predicted phases of these elements, in the same method. Most of those were relaxed by a learned potential and then loosely by DFT, which in a few left the potential's cell as it was.", "In our tests the cohesive energies of 22 transition metals missed by 0.4 eV per atom on average, and a compound carries its elements' errors in proportion.", "The states at the Fermi level are averaged over about 0.1 eV.", "A label such as Rh1 counts that element's sites, in the structure's order.", "The formation energy is relative to ferromagnetic bcc Fe, ferromagnetic fcc Co (lower in r²SCAN than its usual form) and fcc Rh.", "Our list of phases has no other structure of this formula, so none was compared.", "r²SCAN puts the magnetic metals Cr, Fe and Co too low in energy beside many of their compounds, so one that has been made can seem unstable, most of all where that element is among its competing phases. In our tests, the formation energies of CoSb, Co₂P, Zr₂Co, HfCo₂, FeGe, FeSi and Cr₃Si lay about 0.1 to 0.2 eV per atom above measured ones, but those of Pt's alloys with Cr or Fe (CrPt₃, FePt, FePt₃ and Fe₃Pt) lay about as far below.", "The calculation leaves out spin–orbit coupling, which is strong on Rh, and can change or remove the moments, and with them the order and any gap.", "r²SCAN can give a metal moments that are too large, or that the real one lacks, and can choose the wrong order."], "structure": {"cell": {"a": 3.674, "c": 7.726}, "sites": [["Fe", "2a", 0, 0, 0], ["Co", "2c", 0, 0.5, 0.25], ["Rh", "2b", 0, 0, 0.5], ["Rh", "2d", 0, 0.5, 0.75]], "relaxed_in": "r²SCAN", "before_relaxation": {"source": "a calculated one from the Alexandria database", "space_group": "I-4m2", "cell": {"a": 3.709, "c": 7.529}, "sites": [["Fe", "2a", 0, 0, 0], ["Co", "2c", 0, 0.5, 0.25], ["Rh", "2b", 0, 0, 0.5], ["Rh", "2d", 0, 0.5, 0.75]]}}, "values": {"formation_energy_eV_per_atom": -0.034, "energy_above_hull_meV_per_atom": 97, "cohesive_energy_eV_per_atom": 5.1, "band_gap_eV": 0.0, "states_at_fermi_level_per_eV_per_atom": 0.7, "unenhanced_sommerfeld_coefficient_mJ_per_K2_per_mol_of_atoms": 1.66, "density_g_per_cm3": 10.21, "volume_Å3_per_atom": 13.03, "magnetic_order": "ferromagnetic", "kind_of_order_is_decided_in_this_method": true, "net_moment_μB_per_formula_unit": 6.83, "dimensions_of_bonding": 3, "is_polar": false, "nearest_neighbours_Å": {"Co–Rh": 2.6, "Fe–Rh": 2.6}, "neighbours": {"Fe": "8 Rh (4 at 2.60 and 4 at 2.67 Å) and 4 Co at 2.67 Å [cuboctahedron]", "Co": "8 Rh (4 at 2.60 and 4 at 2.67 Å) and 4 Fe at 2.67 Å [cuboctahedron]", "Rh1": "4 Fe at 2.60 Å, 4 Co at 2.67 Å and 4 Rh at 2.67 Å [cuboctahedron]", "Rh2": "4 Co at 2.60 Å, 4 Fe at 2.67 Å and 4 Rh at 2.67 Å [cuboctahedron]"}, "shortest_distances_of_other_pairs_Å": {"Fe–Fe": 3.67, "Co–Co": 3.67}, "lowest_mixture_of_other_formulas": [{"formula": "FeRh", "space_group": "Pm-3m", "share_of_atoms": 0.488, "formation_energy_eV_per_atom": -0.235, "structure_is_from": "the Materials Project"}, {"formula": "Co7Rh6", "space_group": "R-3m", "share_of_atoms": 0.464, "formation_energy_eV_per_atom": -0.029, "structure_is_from": "our own calculations"}, {"formula": "FeRh7", "space_group": "Fm-3m", "share_of_atoms": 0.048, "formation_energy_eV_per_atom": -0.065, "structure_is_from": "Alexandria"}], "energy_above_that_mixture_meV_per_atom": 97}, "run_times": {"relaxation_and_ground_state": ["The learned potential PET-OMat, first guess at the structure, which DFT may not use (4 atoms): 7 s on 4 vCPUs (AMD EPYC).", "r²SCAN single point, 11 runs: from 8 s (4 atoms, 600 k-points, light settings) to 60 s (8 atoms, 300 k-points, spin-polarised, light settings) on 4 vCPUs (Intel Xeon), summing to 4.6 min.", "r²SCAN single point, 8 runs (spin-polarised): from 19 s (8 atoms, 882 k-points) to 43 s (16 atoms, 450 k-points) on 16 vCPUs, summing to 4.1 min.", "r²SCAN relaxation (4 atoms, 800 k-points, spin-polarised, 6 steps): 33 s on 4 vCPUs (Intel Xeon).", "r²SCAN relaxation, 7 runs (spin-polarised): from 21 s (8 atoms, 400 k-points, 6 steps) to 97 s (16 atoms, 192 k-points, 6 steps) on 16 vCPUs (Intel Xeon), summing to 4.6 min.", "r²SCAN single point with band energies (4 atoms, 3,888 k-points, bands at 336 k-points, spin-polarised): 20 s on 16 vCPUs (Intel Xeon).", "Together these used 2.8 vCPU-hours."]}}